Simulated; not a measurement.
{"formula": "K2AgIn3Se6", "space_group": "C2/c", "property": "relaxed structure and ground state", "method": {"name": "MS2", "program": "VASP 6.6.1", "in_general": "The crystal is relaxed with density functional theory in VASP, a plane-wave PAW code, using MS2, a meta-GGA functional, with spin. DFT starts from a learned potential's guess (PET-MAD or PET-OMat) where that lies near the starting structure, and from the starting structure too where the guess goes far. A few collinear magnetic orders are tried wherever a moment survives, and the relaxation keeps the starting symmetry unless such an order lowers it. All this is at 0 K, for perfectly ordered crystals, without zero-point energy, spin–orbit coupling, a Hubbard U or long-range dispersion forces. VASP gives the energies, forces and stresses, and our own optimiser moves the atoms and the cell, with the stress corrected for the finite cutoff. In our tests, runs on one structure settled in states up to 0.17 eV per atom apart, and volumes were up to 8% too small."}, "values": {"volume_Å3_per_atom": 30.46, "density_g_per_cm3": 4.56, "formation_energy_eV_per_atom": -0.756, "band_gap_eV": 1.4, "least_direct_gap_eV": 1.4, "magnetic_order": "none"}, "structure": {"cell": {"a": 11.743, "b": 11.736, "c": 21.438, "beta": 98.23}, "sites": [["K", "8f", 0.0683, 0.1761, 0.0831], ["K", "8f", 0.1545, 0.4508, 0.4168], ["Ag", "4e", 0, 0.0634, 0.25], ["Ag", "4e", 0, 0.566, 0.25], ["In", "8f", 0.0353, 0.1849, 0.8884], ["In", "8f", 0.2131, 0.4365, 0.6122], ["In", "8f", 0.247, 0.1864, 0.7502], ["Se", "8f", 0.0452, 0.3354, 0.5399], ["Se", "8f", 0.0998, 0.4266, 0.1753], ["Se", "8f", 0.117, 0.0539, 0.6751], ["Se", "8f", 0.1401, 0.2008, 0.325], ["Se", "8f", 0.1554, 0.0355, 0.96], ["Se", "8f", 0.1553, 0.317, 0.8258]], "relaxed_in": "MS2", "starting_structure": "a calculated one from the Materials Project", "before_relaxation": {"space_group": "C2/c", "cell": {"a": 11.748, "b": 11.724, "c": 21.384, "beta": 98.1}, "sites": [["K", "8f", 0.0699, 0.1773, 0.0831], ["K", "8f", 0.1549, 0.4498, 0.4168], ["Ag", "4e", 0, 0.0625, 0.25], ["Ag", "4e", 0, 0.5653, 0.25], ["In", "8f", 0.0351, 0.1862, 0.8886], ["In", "8f", 0.2146, 0.4369, 0.6117], ["In", "8f", 0.2471, 0.186, 0.75], ["Se", "8f", 0.0483, 0.334, 0.5393], ["Se", "8f", 0.1006, 0.4261, 0.1748], ["Se", "8f", 0.1171, 0.0544, 0.6744], ["Se", "8f", 0.1397, 0.201, 0.3254], ["Se", "8f", 0.1564, 0.0385, 0.9609], ["Se", "8f", 0.1556, 0.3175, 0.8257]]}}, "notes_on_the_results": {"notes": ["Relaxed K₂AgIn₃Se₆: space group C2/c, 48 atoms in the primitive cell, 30.46 Å³ per atom, 4.56 g/cm³", "Neighbours: K1 and K2 have 7 Se at 3.34 to 3.65 Å. Ag1 and Ag2 have 4 Se at 2.64 to 2.67 Å [AgSe₄ tetrahedron, angles 105 to 117°]. In1, In2 and In3 have 4 Se at 2.58 to 2.61 Å [InSe₄ tetrahedron, angles 100 to 119°]. Se1 and Se5 have 2 In at 2.61 Å (105° apart) and 3 K at 3.35 to 3.65 Å. Se2, Se3, Se4 and Se6 have 2 In at 2.58 to 2.60 Å, 1 Ag at 2.64 to 2.67 Å and 2 K at 3.34 to 3.55 Å.", "Formation energy: −0.756 eV per atom, from bcc K (space group Im-3m), fcc Ag (space group Fm-3m), tetragonal In (space group I4/mmm) and trigonal Se (space group P3_121).", "Magnetism: no moments survive from a start with parallel spins.", "Band gap (MS2): 1.40 eV, direct, at Γ."]}, "run_times": {"this_calculation": ["The learned potential PET-MAD, first guess at the structure, which DFT may not use (48 atoms): 10 s on 4 vCPUs (AMD EPYC).", "VASP, MS2 single point, 2 runs (48 atoms): 38 min (16 k-points) and 59 min (9 k-points, spin-polarised, light settings) on 16 vCPUs (AMD EPYC).", "The learned potential PET-OMat, finite-difference Hessian to precondition DFT's relaxation (48 atoms): 16 s on 4 vCPUs (AMD EPYC).", "VASP, MS2 relaxation (48 atoms, 9 k-points, 3 steps): 29 min on 32 vCPUs (AMD EPYC).", "VASP, MS2 single point with band energies (48 atoms, 9 k-points, bands at 45 k-points): 2.0 h on 16 vCPUs (AMD EPYC).", "Together these used 73 vCPU-hours."]}}